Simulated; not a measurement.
{"formula": "YFe4B4", "space_group": "P4_2/n", "property": "electric field gradients and quadrupole couplings", "method": {"name": "r²SCAN", "program": "dft", "known_error": "In our tests on 74 crystals, none a known magnet or with a U, 83 quadrupole couplings lay typically 10% from the measured ones, but small ones can be far off, and in four salts with nearly degenerate d orbitals Fe's Mössbauer splittings were mostly 1.6 to 3 times too large."}, "notes": ["The gradients are for atoms at rest. Vzz is the tensor's principal value of largest size. A coupling is the size of eQVzz/h, for the isotope's tabulated quadrupole moment Q (Stone, IAEA, INDC(NDS)-0833, 2021).", "The gradients are those of the magnetic state, whose order, uneven filling of the orbitals or slight distortion can give a site a gradient or an asymmetry that the structure's symmetry forbids. Where it makes a site's atoms differ, the largest is given. An NQR line leaves out the hyperfine field of that order, which would split it.", "The remaining notes are on the crystal's structure and ground state.", "r²SCAN puts the magnetic metals Cr, Fe and Co too low in energy beside many of their compounds, so one that has been made can seem unstable, most of all where that element is among its competing phases.", "r²SCAN can give a metal moments that are too large, or that the real one lacks, and can choose the wrong order."], "caution": "Some of these results are doubtful; see the notes after them.", "structure": {"origin_choice": 2, "cell": {"a": 6.989, "c": 3.872}, "sites": [["Y", "2a", 0.25, 0.25, 0.25], ["Fe", "8g", 0.1154, 0.6309, 0.1331], ["B", "8g", 0.0536, 0.9187, 0.138]], "relaxed_in": "r²SCAN", "starting_structure": "a calculated one from the Alexandria database"}, "values": {"sites": {"Y": {"Vzz_1e21_V_per_m2": 14.4, "asymmetry": 0.0}, "Fe": {"Vzz_1e21_V_per_m2": -5.05, "asymmetry": 0.93}, "B": {"Vzz_1e21_V_per_m2": 1.22, "asymmetry": 0.19, "Vzz_axis": "at right angles to c", "isotope": "11B", "quadrupole_coupling_size_MHz": 1.2, "highest_NQR_line_MHz": 0.602}}}, "ground_state": {"method": "r²SCAN", "program": "dft", "energy_above_hull_meV_per_atom": 40, "magnetic_order": "antiferromagnetic"}, "notes_on_the_results": {"notes": ["By Löwdin's projections, B's p orbital along the axis of Vzz holds 0.86 electrons, and the two across it 0.97 each on average. These counts move charge from anions to cations, so they compare only between sites with like neighbours, and to about 0.03 electron. In our tests an imbalance of under 0.2 electron followed the gradient poorly.", "At Y and Fe, a coarser mesh of k-points may change the gradient by up to a quarter, or by 0.04 × 10²¹ V/m² where it is small.", "Where the asymmetry is near 1, Vzz's sign and axis say little.", "The remaining notes are on the crystal's structure and ground state.", "Learned potentials relaxed some other structures of this formula and put them higher, and DFT didn't calculate them, so one may still be lower."]}, "run_times": {"this_property": ["r²SCAN single point with electric field gradients, 2 runs (36 atoms, spin-polarised): 55 s (180 k-points) and 94 s (256 k-points) on 16 vCPUs (Intel Xeon).", "r²SCAN single point (36 atoms, 256 k-points, spin-polarised): 2.5 min on 16 vCPUs (Intel Xeon).", "Together these used 80 vCPU-minutes."]}}